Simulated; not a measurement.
{"material": "amorphous Ge₀.₅Ta₀.₅O₁.₃₇N₀.₅₉ on 4H-SiC", "family": "amorphous insulators on GaN and silicon carbide", "design": {"channel": "4H-SiC", "host": "Ta", "guest": "Ge", "share": 0.5, "nitrogen": 0.3}, "what": "one periodic stack of amorphous Ge₀.₅Ta₀.₅O₁.₃₇N₀.₅₉ and 4H-SiC(0001), with two interfaces", "formula": "Ta17C120Ge17H24N23O54Si120", "method": "Quenched from the melt with the learned potential PET-MAD, and partly relaxed in r²SCAN with the channel's inner planes held. The barriers use this stack's line-up, HSE06 edges for the channel, and dielectric-dependent PBE0 edges for the vibrating glass. The channel is two mirrored halves, whose backs are capped with hydrogen and face each other across a gap.", "check_against_measurements": {"summary": "Barriers for holes were compared with 18 photoemission values from three groups, mostly of simple oxides on GaN. A change of insulator within one group's values was 0.63 eV off, against 1.03 eV for predicting no change, but among the metal oxides alone it was hardly better than predicting no change. Barriers for electrons failed the same check (1.6 eV off, no better than no change), and oxynitrides, the interface's own dipole and the other properties are unchecked.", "properties": {"barrier for holes": {"bar": "missed, with an error in a change of 0.63 eV, where 0.5 was allowed and predicting no change gives 1.03", "least_change_taken_as_resolved": "0.65 eV"}}, "failed": {"barrier for electrons": "an error in a change of 1.63 eV, against a bar of 0.50 and 1.60 for predicting no change"}}, "known_limit": "Against 12 measured cases on GaN and SiC, ten of this method's conduction edges were within about 0.8 eV, as often high as low. MgO's was about 3 eV too low, and that of an oxide of Al and Ti 1.5 eV too high. So a change in the barrier for electrons between insulators was no better than predicting none.", "caveats": ["By our own rule, a cell is partly crystallised if its cations' strongest Bragg peak is over half a perfect crystal's. Glassy ones have 0.15 to 0.4 of it, and some lie between.", "The hybrid's gaps of these glasses can miss those of real films by about 2 eV either way. Silica's is 9.9 eV against a measured 8.9 (Afanas'ev and Stesmans, 2000), and MgO's barriers on GaN are 2.3 eV for holes and 0.1 for electrons, against a measured 1.2 and 2.8 (Supardan and colleagues, 2019)."], "quench_ps": 13.8, "partly_crystallised": false, "strongest_bragg_peak_of_the_cations": 0.227, "barriers_ev": {"electrons": 0.218, "holes": 1.2}, "r2scan_gap_at_one_k_point_ev": 1.882, "largest_force_left_ev_angstrom": 0.396, "structure_from_learned_potential": {"lattice_angstrom": [[9.228, 5.328, 0.0], [-9.228, 5.328, 0.0], [0.0, 0.0, 45.214]], "sites_fractional": [["Si", 0.0031, 0.5001, 0.6041], ["Si", 0.1686, 0.8317, 0.6057], ["Si", 0.003, 0.0057, 0.608], ["Si", 0.1607, 0.3314, 0.6033], ["Si", 0.331, 0.6644, 0.605], ["Si", 0.3296, 0.1677, 0.6066], ["Si", 0.4973, 0.4984, 0.6097], ["Si", 0.668, 0.8383, 0.6084], ["Si", 0.4984, 0.9983, 0.6056], ["Si", 0.6668, 0.3335, 0.6061], ["Si", 0.833, 0.6624, 0.607], ["Si", 0.8319, 0.1667, 0.6061], ["C", 0.1676, 0.6673, 0.5904], ["C", 0.3325, 0.0015, 0.5919], ["C", 0.1654, 0.1665, 0.5912], ["C", 0.3332, 0.4984, 0.5923], ["C", 0.5, 0.8319, 0.5921], ["C", 0.4993, 0.3346, 0.5931], ["C", 0.6652, 0.6667, 0.5948], ["C", 0.835, 0.0006, 0.5927], ["C", 0.665, 0.166, 0.5919], ["C", 0.8333, 0.4985, 0.5914], ["C", 0.9999, 0.8344, 0.5941], ["C", 0.9958, 0.3314, 0.5903], ["Si", 0.167, 0.667, 0.5498], ["Si", 0.3333, 0.0005, 0.5506], ["Si", 0.1663, 0.166, 0.5502], ["Si", 0.3342, 0.4999, 0.5506], ["Si", 0.5003, 0.8332, 0.5507], ["Si", 0.4998, 0.334, 0.5512], ["Si", 0.6659, 0.6665, 0.5519], ["Si", 0.8337, 0.9999, 0.5511], ["Si", 0.6664, 0.1666, 0.5505], ["Si", 0.8329, 0.4995, 0.5503], ["Si", 0.9997, 0.8337, 0.5514], ["Si", 0.9987, 0.3325, 0.5497], ["C", 0.1667, 0.5, 0.5366], ["C", 0.3333, 0.8333, 0.5366], ["C", 0.1667, 1.0, 0.5366], ["C", 0.3333, 0.3333, 0.5366], ["C", 0.5, 0.6667, 0.5366], ["C", 0.5, 0.1667, 0.5366], ["C", 0.6667, 0.5, 0.5366], ["C", 0.8333, 0.8333, 0.5366], ["C", 0.6667, 1.0, 0.5366], ["C", 0.8333, 0.3333, 0.5366], ["C", 0.0, 0.6667, 0.5366], ["C", 0.0, 0.1667, 0.5366], ["Si", 0.1667, 0.5, 0.4947], ["Si", 0.3333, 0.8333, 0.4947], ["Si", 0.1667, 1.0, 0.4947], ["Si", 0.3333, 0.3333, 0.4947], ["Si", 0.5, 0.6667, 0.4947], ["Si", 0.5, 0.1667, 0.4947], ["Si", 0.6667, 0.5, 0.4947], ["Si", 0.8333, 0.8333, 0.4947], ["Si", 0.6667, 1.0, 0.4947], ["Si", 0.8333, 0.3333, 0.4947], ["Si", 0.0, 0.6667, 0.4947], ["Si", 0.0, 0.1667, 0.4947], ["C", 0.1667, 0.6667, 0.4808], ["C", 0.3333, 0.0, 0.4808], ["C", 0.1667, 0.1667, 0.4808], ["C", 0.3333, 0.5, 0.4808], ["C", 0.5, 0.8333, 0.4808], ["C", 0.5, 0.3333, 0.4808], ["C", 0.6667, 0.6667, 0.4808], ["C", 0.8333, 0.0, 0.4808], ["C", 0.6667, 0.1667, 0.4808], ["C", 0.8333, 0.5, 0.4808], ["C", 0.0, 0.8333, 0.4808], ["C", 0.0, 0.3333, 0.4808], ["Si", 0.1667, 0.6667, 0.439], ["Si", 0.3333, 0.0, 0.439], ["Si", 0.1667, 0.1667, 0.439], ["Si", 0.3333, 0.5, 0.439], ["Si", 0.5, 0.8333, 0.439], ["Si", 0.5, 0.3333, 0.439], ["Si", 0.6667, 0.6667, 0.439], ["Si", 0.8333, 0.0, 0.439], ["Si", 0.6667, 0.1667, 0.439], ["Si", 0.8333, 0.5, 0.439], ["Si", 0.0, 0.8333, 0.439], ["Si", 0.0, 0.3333, 0.439], ["C", 1.0, 0.5, 0.4252], ["C", 0.1667, 0.8333, 0.4252], ["C", 0.0, 0.0, 0.4252], ["C", 0.1667, 0.3333, 0.4252], ["C", 0.3333, 0.6667, 0.4252], ["C", 0.3333, 0.1667, 0.4252], ["C", 0.5, 0.5, 0.4252], ["C", 0.6667, 0.8333, 0.4252], ["C", 0.5, 1.0, 0.4252], ["C", 0.6667, 0.3333, 0.4252], ["C", 0.8333, 0.6667, 0.4252], ["C", 0.8333, 0.1667, 0.4252], ["Si", 1.0, 0.5, 0.3833], ["Si", 0.1667, 0.8333, 0.3833], ["Si", 0.0, 0.0, 0.3833], ["Si", 0.1667, 0.3333, 0.3833], ["Si", 0.3333, 0.6667, 0.3833], ["Si", 0.3333, 0.1667, 0.3833], ["Si", 0.5, 0.5, 0.3833], ["Si", 0.6667, 0.8333, 0.3833], ["Si", 0.5, 1.0, 0.3833], ["Si", 0.6667, 0.3333, 0.3833], ["Si", 0.8333, 0.6667, 0.3833], ["Si", 0.8333, 0.1667, 0.3833], ["C", 0.1667, 0.6667, 0.3694], ["C", 0.3333, 0.0, 0.3694], ["C", 0.1667, 0.1667, 0.3694], ["C", 0.3333, 0.5, 0.3694], ["C", 0.5, 0.8333, 0.3694], ["C", 0.5, 0.3333, 0.3694], ["C", 0.6667, 0.6667, 0.3694], ["C", 0.8333, 0.0, 0.3694], ["C", 0.6667, 0.1667, 0.3694], ["C", 0.8333, 0.5, 0.3694], ["C", 0.0, 0.8333, 0.3694], ["C", 0.0, 0.3333, 0.3694], ["H", 0.1667, 0.6667, 0.3457], ["H", 0.3333, 0.0, 0.3457], ["H", 0.1667, 0.1667, 0.3457], ["H", 0.3333, 0.5, 0.3457], ["H", 0.5, 0.8333, 0.3457], ["H", 0.5, 0.3333, 0.3457], ["H", 0.6667, 0.6667, 0.3457], ["H", 0.8333, 0.0, 0.3457], ["H", 0.6667, 0.1667, 0.3457], ["H", 0.8333, 0.5, 0.3457], ["H", 0.0, 0.8333, 0.3457], ["H", 0.0, 0.3333, 0.3457], ["Si", 0.9984, 0.5036, 0.0], ["Si", 0.1673, 0.8385, 0.0009], ["Si", 0.0007, 0.0049, 0.0004], ["Si", 0.1632, 0.3345, 0.0013], ["Si", 0.3307, 0.6683, 0.9999], ["Si", 0.334, 0.1695, 0.0011], ["Si", 0.4941, 0.5014, 0.0003], ["Si", 0.6666, 0.8313, 0.9962], ["Si", 0.499, 0.0034, 0.999], ["Si", 0.6685, 0.3461, 0.9971], ["Si", 0.8384, 0.6741, 0.0016], ["Si", 0.8324, 0.1692, 0.9995], ["C", 0.1654, 0.6697, 0.0137], ["C", 0.3346, 0.0031, 0.015], ["C", 0.1673, 0.1698, 0.0143], ["C", 0.3302, 0.5026, 0.015], ["C", 0.501, 0.8356, 0.012], ["C", 0.5002, 0.3371, 0.0136], ["C", 0.6652, 0.6676, 0.0131], ["C", 0.8303, 0.0003, 0.0135], ["C", 0.6661, 0.1732, 0.0118], ["C", 0.8338, 0.5036, 0.0145], ["C", 0.0033, 0.8408, 0.0151], ["C", 0.9972, 0.3357, 0.014], ["Si", 0.1664, 0.6671, 0.0556], ["Si", 0.3337, 0.0004, 0.056], ["Si", 0.1667, 0.167, 0.0559], ["Si", 0.333, 0.5005, 0.056], ["Si", 0.5008, 0.8339, 0.0547], ["Si", 0.5007, 0.3341, 0.0554], ["Si", 0.6662, 0.6673, 0.0551], ["Si", 0.8321, 0.9994, 0.0551], ["Si", 0.6665, 0.1682, 0.0546], ["Si", 0.833, 0.4999, 0.0557], ["Si", 0.0008, 0.8349, 0.0561], ["Si", 0.9992, 0.3336, 0.0557], ["C", 0.1667, 0.5, 0.0695], ["C", 0.3333, 0.8333, 0.0695], ["C", 0.1667, 1.0, 0.0695], ["C", 0.3333, 0.3333, 0.0695], ["C", 0.5, 0.6667, 0.0695], ["C", 0.5, 0.1667, 0.0695], ["C", 0.6667, 0.5, 0.0695], ["C", 0.8333, 0.8333, 0.0695], ["C", 0.6667, 1.0, 0.0695], ["C", 0.8333, 0.3333, 0.0695], ["C", 0.0, 0.6667, 0.0695], ["C", 0.0, 0.1667, 0.0695], ["Si", 0.1667, 0.5, 0.1114], ["Si", 0.3333, 0.8333, 0.1114], ["Si", 0.1667, 1.0, 0.1114], ["Si", 0.3333, 0.3333, 0.1114], ["Si", 0.5, 0.6667, 0.1114], ["Si", 0.5, 0.1667, 0.1114], ["Si", 0.6667, 0.5, 0.1114], ["Si", 0.8333, 0.8333, 0.1114], ["Si", 0.6667, 1.0, 0.1114], ["Si", 0.8333, 0.3333, 0.1114], ["Si", 0.0, 0.6667, 0.1114], ["Si", 0.0, 0.1667, 0.1114], ["C", 0.1667, 0.6667, 0.1253], ["C", 0.3333, 0.0, 0.1253], ["C", 0.1667, 0.1667, 0.1253], ["C", 0.3333, 0.5, 0.1253], ["C", 0.5, 0.8333, 0.1253], ["C", 0.5, 0.3333, 0.1253], ["C", 0.6667, 0.6667, 0.1253], ["C", 0.8333, 0.0, 0.1253], ["C", 0.6667, 0.1667, 0.1253], ["C", 0.8333, 0.5, 0.1253], ["C", 0.0, 0.8333, 0.1253], ["C", 0.0, 0.3333, 0.1253], ["Si", 0.1667, 0.6667, 0.1671], ["Si", 0.3333, 0.0, 0.1671], ["Si", 0.1667, 0.1667, 0.1671], ["Si", 0.3333, 0.5, 0.1671], ["Si", 0.5, 0.8333, 0.1671], ["Si", 0.5, 0.3333, 0.1671], ["Si", 0.6667, 0.6667, 0.1671], ["Si", 0.8333, 0.0, 0.1671], ["Si", 0.6667, 0.1667, 0.1671], ["Si", 0.8333, 0.5, 0.1671], ["Si", 0.0, 0.8333, 0.1671], ["Si", 0.0, 0.3333, 0.1671], ["C", 1.0, 0.5, 0.1809], ["C", 0.1667, 0.8333, 0.1809], ["C", 0.0, 0.0, 0.1809], ["C", 0.1667, 0.3333, 0.1809], ["C", 0.3333, 0.6667, 0.1809], ["C", 0.3333, 0.1667, 0.1809], ["C", 0.5, 0.5, 0.1809], ["C", 0.6667, 0.8333, 0.1809], ["C", 0.5, 1.0, 0.1809], ["C", 0.6667, 0.3333, 0.1809], ["C", 0.8333, 0.6667, 0.1809], ["C", 0.8333, 0.1667, 0.1809], ["Si", 1.0, 0.5, 0.2227], ["Si", 0.1667, 0.8333, 0.2227], ["Si", 0.0, 0.0, 0.2227], ["Si", 0.1667, 0.3333, 0.2227], ["Si", 0.3333, 0.6667, 0.2227], ["Si", 0.3333, 0.1667, 0.2227], ["Si", 0.5, 0.5, 0.2227], ["Si", 0.6667, 0.8333, 0.2227], ["Si", 0.5, 1.0, 0.2227], ["Si", 0.6667, 0.3333, 0.2227], ["Si", 0.8333, 0.6667, 0.2227], ["Si", 0.8333, 0.1667, 0.2227], ["C", 0.1667, 0.6667, 0.2367], ["C", 0.3333, 0.0, 0.2367], ["C", 0.1667, 0.1667, 0.2367], ["C", 0.3333, 0.5, 0.2367], ["C", 0.5, 0.8333, 0.2367], ["C", 0.5, 0.3333, 0.2367], ["C", 0.6667, 0.6667, 0.2367], ["C", 0.8333, 0.0, 0.2367], ["C", 0.6667, 0.1667, 0.2367], ["C", 0.8333, 0.5, 0.2367], ["C", 0.0, 0.8333, 0.2367], ["C", 0.0, 0.3333, 0.2367], ["H", 0.1667, 0.6667, 0.2604], ["H", 0.3333, 0.0, 0.2604], ["H", 0.1667, 0.1667, 0.2604], ["H", 0.3333, 0.5, 0.2604], ["H", 0.5, 0.8333, 0.2604], ["H", 0.5, 0.3333, 0.2604], ["H", 0.6667, 0.6667, 0.2604], ["H", 0.8333, 0.0, 0.2604], ["H", 0.6667, 0.1667, 0.2604], ["H", 0.8333, 0.5, 0.2604], ["H", 0.0, 0.8333, 0.2604], ["H", 0.0, 0.3333, 0.2604], ["Ta", 0.1549, 0.6943, 0.7639], ["Ge", 0.713, 0.3621, 0.8743], ["O", 0.6646, 0.3325, 0.6424], ["O", 0.5346, 0.6888, 0.8868], ["N", 0.6842, 0.837, 0.958], ["N", 0.8647, 0.7946, 0.7311], ["O", 0.0123, 0.6939, 0.6896], ["O", 0.3198, 0.6577, 0.641], ["O", 0.0008, 0.0188, 0.9643], ["O", 0.2594, 0.618, 0.7458], ["N", 0.5466, 0.1781, 0.7975], ["Ge", 0.5104, 0.5158, 0.7735], ["O", 0.6973, 0.5958, 0.925], ["Ta", 0.2163, 0.76, 0.832], ["N", 0.0679, 0.1164, 0.7643], ["N", 0.0927, 0.8449, 0.8467], ["Ge", 0.9467, 0.096, 0.7947], ["O", 0.7844, 0.286, 0.8474], ["O", 0.3192, 0.0148, 0.9109], ["O", 0.165, 0.8376, 0.7363], ["N", 0.4657, 0.4916, 0.9627], ["O", 0.253, 0.8735, 0.791], ["Ta", 0.971, 0.4206, 0.8231], ["O", 0.731, 0.5191, 0.8531], ["N", 0.3246, 0.1744, 0.6445], ["O", 0.2261, 0.1441, 0.8694], ["N", 0.3431, 0.9927, 0.6904], ["Ge", 0.2518, 0.1879, 0.7744], ["N", 0.4914, 0.9909, 0.6433], ["O", 0.1088, 0.4006, 0.852], ["Ge", 0.1695, 0.1733, 0.6647], ["O", 0.4815, 0.0034, 0.9628], ["O", 0.267, 0.6549, 0.6925], ["O", 0.2638, 0.136, 0.8107], ["N", 0.8452, 0.4719, 0.8999], ["O", 0.0208, 0.0298, 0.6442], ["O", 0.9859, 0.4175, 0.6928], ["N", 0.8279, 0.0318, 0.702], ["O", 0.9893, 0.5086, 0.9636], ["Ta", 0.4918, 0.1738, 0.6682], ["Ge", 0.8433, 0.012, 0.949], ["O", 0.8367, 0.6356, 0.6422], ["N", 0.4874, 0.3082, 0.6962], ["Ta", 0.8856, 0.5248, 0.6691], ["O", 0.1881, 0.8242, 0.6412], ["Ge", 0.6486, 0.3747, 0.7925], ["O", 0.5179, 0.8645, 0.6939], ["O", 0.6747, 0.8646, 0.6439], ["O", 0.6204, 0.4445, 0.7579], ["N", 0.4454, 0.3515, 0.9065], ["Ge", 0.6382, 0.3185, 0.7247], ["Ta", 0.5756, 0.1049, 0.8354], ["O", 0.8223, 0.158, 0.6418], ["Ta", 0.8724, 0.556, 0.9392], ["Ge", 0.3805, 0.1799, 0.8904], ["O", 0.8317, 0.9763, 0.911], ["Ge", 0.2385, 0.0073, 0.7192], ["N", 0.7975, 0.7583, 0.8756], ["O", 0.2522, 0.4826, 0.9125], ["N", 0.0171, 0.4972, 0.6411], ["O", 0.4019, 0.7547, 0.812], ["Ta", 0.7021, 0.0216, 0.6726], ["O", 0.3906, 0.9554, 0.8408], ["O", 0.6529, 0.1665, 0.6871], ["Ge", 0.5469, 0.4137, 0.9389], ["O", 0.484, 0.5919, 0.706], ["Ta", 0.9376, 0.688, 0.875], ["O", 0.3194, 0.6499, 0.9638], ["O", 0.14, 0.3203, 0.6388], ["O", 0.3319, 0.3777, 0.7703], ["N", 0.5419, 0.6874, 0.7618], ["O", 0.3382, 0.1613, 0.9647], ["O", 0.978, 0.0333, 0.8282], ["O", 0.0176, 0.5864, 0.8517], ["Ge", 0.3047, 0.4896, 0.9489], ["N", 0.1186, 0.5953, 0.8021], ["O", 0.493, 0.5004, 0.6459], ["O", 0.1795, 0.8517, 0.9647], ["O", 0.9515, 0.2608, 0.8014], ["N", 0.4895, 0.9087, 0.758], ["Ta", 0.6212, 0.6242, 0.8499], ["N", 0.682, 0.3879, 0.9595], ["Ta", 0.1467, 0.4713, 0.6708], ["Ta", 0.9179, 0.9856, 0.7329], ["O", 0.4116, 0.498, 0.8484], ["O", 0.6587, 0.749, 0.8198], ["O", 0.5737, 0.4802, 0.8087], ["O", 0.8379, 0.1637, 0.9631], ["O", 0.9617, 0.5872, 0.7516], ["Ta", 0.2786, 0.5198, 0.8719], ["N", 0.2352, 0.3455, 0.687], ["O", 0.7962, 0.9757, 0.7719], ["O", 0.827, 0.4433, 0.8004], ["O", 0.6664, 0.0039, 0.8214], ["N", 0.761, 0.4865, 0.7042], ["Ta", 0.4434, 0.723, 0.7266], ["O", 0.2852, 0.6934, 0.8654], ["N", 0.3459, 0.1195, 0.7506], ["O", 0.1126, 0.0533, 0.7038], ["N", 0.5418, 0.1997, 0.871], ["Ge", 0.4327, 0.437, 0.6835], ["Ta", 0.5719, 0.8436, 0.7917], ["Ge", 0.1378, 0.0322, 0.839], ["O", 0.8709, 0.6942, 0.9669], ["Ge", 0.4196, 0.0239, 0.7719], ["O", 0.0028, 0.735, 0.9137], ["Ta", 0.6974, 0.766, 0.9117], ["Ge", 0.3267, 0.0032, 0.9485], ["O", 0.1581, 0.3389, 0.9652], ["Ta", 0.3368, 0.8367, 0.6674], ["Ge", 0.8953, 0.6524, 0.7226]]}, "structure_after_r2scan": {"lattice_angstrom": [[9.228, 5.328, 0.0], [-9.228, 5.328, 0.0], [0.0, 0.0, 45.214]], "sites_fractional": [["Si", 0.0033, 0.4994, 0.6038], ["Si", 0.1696, 0.8314, 0.605], ["Si", 0.0031, 0.0041, 0.6074], ["Si", 0.161, 0.3319, 0.602], ["Si", 0.3304, 0.6633, 0.6051], ["Si", 0.3322, 0.1678, 0.6059], ["Si", 0.4967, 0.4981, 0.6083], ["Si", 0.6688, 0.8339, 0.6072], ["Si", 0.4999, 0.9987, 0.6064], ["Si", 0.6667, 0.3315, 0.6067], ["Si", 0.8328, 0.6624, 0.6063], ["Si", 0.8302, 0.1641, 0.6069], ["C", 0.1678, 0.6665, 0.5903], ["C", 0.3343, 0.0012, 0.5922], ["C", 0.1665, 0.1662, 0.5913], ["C", 0.3328, 0.4985, 0.5919], ["C", 0.5004, 0.8315, 0.593], ["C", 0.5008, 0.3343, 0.5931], ["C", 0.6654, 0.6651, 0.594], ["C", 0.8347, 0.9995, 0.593], ["C", 0.6654, 0.1652, 0.5925], ["C", 0.8328, 0.4974, 0.5919], ["C", 0.0003, 0.8338, 0.594], ["C", 0.994, 0.3291, 0.5905], ["Si", 0.167, 0.6667, 0.5496], ["Si", 0.334, 0.0005, 0.5505], ["Si", 0.1666, 0.1659, 0.55], ["Si", 0.334, 0.5001, 0.5502], ["Si", 0.5002, 0.8332, 0.5508], ["Si", 0.5003, 0.3338, 0.5509], ["Si", 0.6661, 0.6662, 0.5512], ["Si", 0.8338, 1.0, 0.5509], ["Si", 0.6664, 0.1664, 0.5507], ["Si", 0.8328, 0.499, 0.5503], ["Si", 0.9999, 0.8336, 0.5511], ["Si", 0.9978, 0.332, 0.5496], ["C", 0.1667, 0.5, 0.5366], ["C", 0.3333, 0.8333, 0.5366], ["C", 0.1667, 1.0, 0.5366], ["C", 0.3333, 0.3333, 0.5366], ["C", 0.5, 0.6667, 0.5366], ["C", 0.5, 0.1667, 0.5366], ["C", 0.6667, 0.5, 0.5366], ["C", 0.8333, 0.8333, 0.5366], ["C", 0.6667, 1.0, 0.5366], ["C", 0.8333, 0.3333, 0.5366], ["C", 0.0, 0.6667, 0.5366], ["C", 0.0, 0.1667, 0.5366], ["Si", 0.1667, 0.5, 0.4947], ["Si", 0.3333, 0.8333, 0.4947], ["Si", 0.1667, 1.0, 0.4947], ["Si", 0.3333, 0.3333, 0.4947], ["Si", 0.5, 0.6667, 0.4947], ["Si", 0.5, 0.1667, 0.4947], ["Si", 0.6667, 0.5, 0.4947], ["Si", 0.8333, 0.8333, 0.4947], ["Si", 0.6667, 1.0, 0.4947], ["Si", 0.8333, 0.3333, 0.4947], ["Si", 0.0, 0.6667, 0.4947], ["Si", 0.0, 0.1667, 0.4947], ["C", 0.1667, 0.6667, 0.4808], ["C", 0.3333, 0.0, 0.4808], ["C", 0.1667, 0.1667, 0.4808], ["C", 0.3333, 0.5, 0.4808], ["C", 0.5, 0.8333, 0.4808], ["C", 0.5, 0.3333, 0.4808], ["C", 0.6667, 0.6667, 0.4808], ["C", 0.8333, 0.0, 0.4808], ["C", 0.6667, 0.1667, 0.4808], ["C", 0.8333, 0.5, 0.4808], ["C", 0.0, 0.8333, 0.4808], ["C", 0.0, 0.3333, 0.4808], ["Si", 0.1667, 0.6667, 0.439], ["Si", 0.3333, 0.0, 0.439], ["Si", 0.1667, 0.1667, 0.439], ["Si", 0.3333, 0.5, 0.439], ["Si", 0.5, 0.8333, 0.439], ["Si", 0.5, 0.3333, 0.439], ["Si", 0.6667, 0.6667, 0.439], ["Si", 0.8333, 0.0, 0.439], ["Si", 0.6667, 0.1667, 0.439], ["Si", 0.8333, 0.5, 0.439], ["Si", 0.0, 0.8333, 0.439], ["Si", 0.0, 0.3333, 0.439], ["C", 1.0, 0.5, 0.4252], ["C", 0.1667, 0.8333, 0.4252], ["C", 0.0, 0.0, 0.4252], ["C", 0.1667, 0.3333, 0.4252], ["C", 0.3333, 0.6667, 0.4252], ["C", 0.3333, 0.1667, 0.4252], ["C", 0.5, 0.5, 0.4252], ["C", 0.6667, 0.8333, 0.4252], ["C", 0.5, 1.0, 0.4252], ["C", 0.6667, 0.3333, 0.4252], ["C", 0.8333, 0.6667, 0.4252], ["C", 0.8333, 0.1667, 0.4252], ["Si", 1.0, 0.5, 0.3833], ["Si", 0.1667, 0.8333, 0.3833], ["Si", 0.0, 0.0, 0.3833], ["Si", 0.1667, 0.3333, 0.3833], ["Si", 0.3333, 0.6667, 0.3833], ["Si", 0.3333, 0.1667, 0.3833], ["Si", 0.5, 0.5, 0.3833], ["Si", 0.6667, 0.8333, 0.3833], ["Si", 0.5, 1.0, 0.3833], ["Si", 0.6667, 0.3333, 0.3833], ["Si", 0.8333, 0.6667, 0.3833], ["Si", 0.8333, 0.1667, 0.3833], ["C", 0.1667, 0.6667, 0.3694], ["C", 0.3333, 0.0, 0.3694], ["C", 0.1667, 0.1667, 0.3694], ["C", 0.3333, 0.5, 0.3694], ["C", 0.5, 0.8333, 0.3694], ["C", 0.5, 0.3333, 0.3694], ["C", 0.6667, 0.6667, 0.3694], ["C", 0.8333, 0.0, 0.3694], ["C", 0.6667, 0.1667, 0.3694], ["C", 0.8333, 0.5, 0.3694], ["C", 0.0, 0.8333, 0.3694], ["C", 0.0, 0.3333, 0.3694], ["H", 0.1667, 0.6667, 0.3457], ["H", 0.3333, 0.0, 0.3457], ["H", 0.1667, 0.1667, 0.3457], ["H", 0.3333, 0.5, 0.3457], ["H", 0.5, 0.8333, 0.3457], ["H", 0.5, 0.3333, 0.3457], ["H", 0.6667, 0.6667, 0.3457], ["H", 0.8333, 0.0, 0.3457], ["H", 0.6667, 0.1667, 0.3457], ["H", 0.8333, 0.5, 0.3457], ["H", 0.0, 0.8333, 0.3457], ["H", 0.0, 0.3333, 0.3457], ["Si", 0.999, 0.4997, 0.001], ["Si", 0.167, 0.8353, 0.0013], ["Si", 0.001, 0.0023, 0.0006], ["Si", 0.1625, 0.3312, 0.0016], ["Si", 0.3308, 0.6656, 0.0], ["Si", 0.3338, 0.1667, 0.0012], ["Si", 0.4944, 0.4974, 0.0003], ["Si", 0.6665, 0.8281, 0.9966], ["Si", 0.4994, 0.0005, 0.9995], ["Si", 0.6685, 0.3414, 0.9982], ["Si", 0.8398, 0.6712, 0.0019], ["Si", 0.8321, 0.166, 0.9996], ["C", 0.1658, 0.667, 0.0138], ["C", 0.3345, 0.0006, 0.015], ["C", 0.1675, 0.1673, 0.0143], ["C", 0.3308, 0.5001, 0.0148], ["C", 0.501, 0.8328, 0.012], ["C", 0.5, 0.334, 0.0137], ["C", 0.6657, 0.6643, 0.0127], ["C", 0.8304, 0.9978, 0.0135], ["C", 0.6665, 0.1699, 0.012], ["C", 0.8342, 0.501, 0.0148], ["C", 0.0031, 0.8385, 0.0151], ["C", 0.9968, 0.3321, 0.0142], ["Si", 0.1665, 0.6666, 0.0557], ["Si", 0.3336, 0.0001, 0.056], ["Si", 0.1668, 0.1665, 0.0559], ["Si", 0.333, 0.5001, 0.056], ["Si", 0.5007, 0.8333, 0.0548], ["Si", 0.5005, 0.3335, 0.0555], ["Si", 0.6663, 0.6665, 0.0551], ["Si", 0.8321, 0.9989, 0.0552], ["Si", 0.6666, 0.1676, 0.0548], ["Si", 0.833, 0.4995, 0.0559], ["Si", 0.0008, 0.8347, 0.0562], ["Si", 0.9989, 0.3329, 0.0558], ["C", 0.1667, 0.5, 0.0695], ["C", 0.3333, 0.8333, 0.0695], ["C", 0.1667, 1.0, 0.0695], ["C", 0.3333, 0.3333, 0.0695], ["C", 0.5, 0.6667, 0.0695], ["C", 0.5, 0.1667, 0.0695], ["C", 0.6667, 0.5, 0.0695], ["C", 0.8333, 0.8333, 0.0695], ["C", 0.6667, 1.0, 0.0695], ["C", 0.8333, 0.3333, 0.0695], ["C", 0.0, 0.6667, 0.0695], ["C", 0.0, 0.1667, 0.0695], ["Si", 0.1667, 0.5, 0.1114], ["Si", 0.3333, 0.8333, 0.1114], ["Si", 0.1667, 1.0, 0.1114], ["Si", 0.3333, 0.3333, 0.1114], ["Si", 0.5, 0.6667, 0.1114], ["Si", 0.5, 0.1667, 0.1114], ["Si", 0.6667, 0.5, 0.1114], ["Si", 0.8333, 0.8333, 0.1114], ["Si", 0.6667, 1.0, 0.1114], ["Si", 0.8333, 0.3333, 0.1114], ["Si", 0.0, 0.6667, 0.1114], ["Si", 0.0, 0.1667, 0.1114], ["C", 0.1667, 0.6667, 0.1253], ["C", 0.3333, 0.0, 0.1253], ["C", 0.1667, 0.1667, 0.1253], ["C", 0.3333, 0.5, 0.1253], ["C", 0.5, 0.8333, 0.1253], ["C", 0.5, 0.3333, 0.1253], ["C", 0.6667, 0.6667, 0.1253], ["C", 0.8333, 0.0, 0.1253], ["C", 0.6667, 0.1667, 0.1253], ["C", 0.8333, 0.5, 0.1253], ["C", 0.0, 0.8333, 0.1253], ["C", 0.0, 0.3333, 0.1253], ["Si", 0.1667, 0.6667, 0.1671], ["Si", 0.3333, 0.0, 0.1671], ["Si", 0.1667, 0.1667, 0.1671], ["Si", 0.3333, 0.5, 0.1671], ["Si", 0.5, 0.8333, 0.1671], ["Si", 0.5, 0.3333, 0.1671], ["Si", 0.6667, 0.6667, 0.1671], ["Si", 0.8333, 0.0, 0.1671], ["Si", 0.6667, 0.1667, 0.1671], ["Si", 0.8333, 0.5, 0.1671], ["Si", 0.0, 0.8333, 0.1671], ["Si", 0.0, 0.3333, 0.1671], ["C", 1.0, 0.5, 0.1809], ["C", 0.1667, 0.8333, 0.1809], ["C", 0.0, 0.0, 0.1809], ["C", 0.1667, 0.3333, 0.1809], ["C", 0.3333, 0.6667, 0.1809], ["C", 0.3333, 0.1667, 0.1809], ["C", 0.5, 0.5, 0.1809], ["C", 0.6667, 0.8333, 0.1809], ["C", 0.5, 1.0, 0.1809], ["C", 0.6667, 0.3333, 0.1809], ["C", 0.8333, 0.6667, 0.1809], ["C", 0.8333, 0.1667, 0.1809], ["Si", 1.0, 0.5, 0.2227], ["Si", 0.1667, 0.8333, 0.2227], ["Si", 0.0, 0.0, 0.2227], ["Si", 0.1667, 0.3333, 0.2227], ["Si", 0.3333, 0.6667, 0.2227], ["Si", 0.3333, 0.1667, 0.2227], ["Si", 0.5, 0.5, 0.2227], ["Si", 0.6667, 0.8333, 0.2227], ["Si", 0.5, 1.0, 0.2227], ["Si", 0.6667, 0.3333, 0.2227], ["Si", 0.8333, 0.6667, 0.2227], ["Si", 0.8333, 0.1667, 0.2227], ["C", 0.1667, 0.6667, 0.2367], ["C", 0.3333, 0.0, 0.2367], ["C", 0.1667, 0.1667, 0.2367], ["C", 0.3333, 0.5, 0.2367], ["C", 0.5, 0.8333, 0.2367], ["C", 0.5, 0.3333, 0.2367], ["C", 0.6667, 0.6667, 0.2367], ["C", 0.8333, 0.0, 0.2367], ["C", 0.6667, 0.1667, 0.2367], ["C", 0.8333, 0.5, 0.2367], ["C", 0.0, 0.8333, 0.2367], ["C", 0.0, 0.3333, 0.2367], ["H", 0.1667, 0.6667, 0.2604], ["H", 0.3333, 0.0, 0.2604], ["H", 0.1667, 0.1667, 0.2604], ["H", 0.3333, 0.5, 0.2604], ["H", 0.5, 0.8333, 0.2604], ["H", 0.5, 0.3333, 0.2604], ["H", 0.6667, 0.6667, 0.2604], ["H", 0.8333, 0.0, 0.2604], ["H", 0.6667, 0.1667, 0.2604], ["H", 0.8333, 0.5, 0.2604], ["H", 0.0, 0.8333, 0.2604], ["H", 0.0, 0.3333, 0.2604], ["Ta", 0.1577, 0.6641, 0.7657], ["Ge", 0.6976, 0.3459, 0.8759], ["O", 0.6637, 0.3236, 0.6437], ["O", 0.5353, 0.6729, 0.8876], ["N", 0.6854, 0.833, 0.9579], ["N", 0.8679, 0.7784, 0.7351], ["O", 0.0255, 0.6984, 0.6876], ["O", 0.3181, 0.6562, 0.6415], ["O", 1.0, 0.0144, 0.9643], ["O", 0.2627, 0.5916, 0.7461], ["N", 0.5506, 0.1463, 0.7975], ["Ge", 0.5094, 0.4865, 0.7709], ["O", 0.6996, 0.5935, 0.9271], ["Ta", 0.2159, 0.7375, 0.8333], ["N", 0.0642, 0.0928, 0.7671], ["N", 0.0981, 0.8267, 0.8475], ["Ge", 0.9436, 0.0711, 0.797], ["O", 0.7808, 0.2706, 0.8494], ["O", 0.316, 0.0038, 0.9118], ["O", 0.1507, 0.8077, 0.7364], ["N", 0.4634, 0.4799, 0.9622], ["O", 0.2528, 0.8463, 0.7913], ["Ta", 0.9674, 0.3957, 0.8255], ["O", 0.7247, 0.4988, 0.8517], ["N", 0.3272, 0.177, 0.6446], ["O", 0.2236, 0.1315, 0.8704], ["N", 0.3314, 0.9858, 0.6901], ["Ge", 0.2496, 0.1614, 0.7754], ["N", 0.4979, 0.9965, 0.6455], ["O", 0.1081, 0.3789, 0.8534], ["Ge", 0.1713, 0.1882, 0.6599], ["O", 0.4836, 1.0, 0.9631], ["O", 0.2643, 0.6544, 0.6938], ["O", 0.2681, 0.1166, 0.812], ["N", 0.8348, 0.4638, 0.9003], ["O", 0.0217, 0.0303, 0.6441], ["O", 0.9831, 0.4127, 0.6925], ["N", 0.8174, 0.0036, 0.7017], ["O", 0.99, 0.4989, 0.9642], ["Ta", 0.4831, 0.1633, 0.6684], ["Ge", 0.8443, 0.0086, 0.949], ["O", 0.8328, 0.6384, 0.642], ["N", 0.4768, 0.3147, 0.6946], ["Ta", 0.8896, 0.5321, 0.6673], ["O", 0.1929, 0.8249, 0.6405], ["Ge", 0.6488, 0.3414, 0.7917], ["O", 0.5138, 0.8623, 0.6935], ["O", 0.6793, 0.8489, 0.6438], ["O", 0.6098, 0.387, 0.7547], ["N", 0.4754, 0.3474, 0.9034], ["Ge", 0.6308, 0.3459, 0.7164], ["Ta", 0.578, 0.0813, 0.8366], ["O", 0.8149, 0.1486, 0.6433], ["Ta", 0.8728, 0.546, 0.9408], ["Ge", 0.3791, 0.1649, 0.8905], ["O", 0.8327, 0.9692, 0.9109], ["Ge", 0.2285, 0.984, 0.7212], ["N", 0.7988, 0.7425, 0.8768], ["O", 0.2588, 0.4661, 0.9125], ["N", 0.017, 0.4962, 0.641], ["O", 0.4047, 0.7312, 0.8123], ["Ta", 0.6988, 0.9922, 0.6714], ["O", 0.3929, 0.9325, 0.8408], ["O", 0.6229, 0.1873, 0.7011], ["Ge", 0.5497, 0.4065, 0.9389], ["O", 0.4922, 0.5971, 0.7035], ["Ta", 0.9372, 0.6698, 0.8762], ["O", 0.321, 0.6459, 0.9637], ["O", 0.1395, 0.3209, 0.638], ["O", 0.3312, 0.3504, 0.7682], ["N", 0.5434, 0.6619, 0.7611], ["O", 0.3395, 0.1574, 0.9646], ["O", 0.9769, 0.009, 0.8304], ["O", 0.0172, 0.5663, 0.8525], ["Ge", 0.3047, 0.4843, 0.9496], ["N", 0.1178, 0.569, 0.8033], ["O", 0.4891, 0.501, 0.6445], ["O", 0.1796, 0.847, 0.9651], ["O", 0.946, 0.2337, 0.8046], ["N", 0.487, 0.8796, 0.7582], ["Ta", 0.6245, 0.6078, 0.8519], ["N", 0.6837, 0.3826, 0.9602], ["Ta", 0.1452, 0.4713, 0.6713], ["Ta", 0.9179, 0.9678, 0.7341], ["O", 0.4171, 0.4797, 0.8483], ["O", 0.6632, 0.7218, 0.8191], ["O", 0.5762, 0.4515, 0.8043], ["O", 0.8351, 0.1578, 0.963], ["O", 0.968, 0.5625, 0.7514], ["Ta", 0.2821, 0.4985, 0.872], ["N", 0.2276, 0.342, 0.6868], ["O", 0.7922, 0.9557, 0.7738], ["O", 0.8269, 0.4156, 0.8], ["O", 0.6648, 0.9746, 0.8235], ["N", 0.7817, 0.5038, 0.7042], ["Ta", 0.4455, 0.7154, 0.7279], ["O", 0.2869, 0.6726, 0.8659], ["N", 0.3447, 0.0919, 0.7519], ["O", 0.1011, 0.0336, 0.7106], ["N", 0.5357, 0.1759, 0.8708], ["Ge", 0.4269, 0.4424, 0.6815], ["Ta", 0.5787, 0.8149, 0.7936], ["Ge", 0.1404, 0.0139, 0.8404], ["O", 0.8776, 0.6891, 0.967], ["Ge", 0.4179, 0.9954, 0.7728], ["O", 0.0086, 0.7189, 0.9138], ["Ta", 0.6977, 0.7593, 0.9131], ["Ge", 0.3276, 0.9975, 0.9494], ["O", 0.1566, 0.3353, 0.9655], ["Ta", 0.3299, 0.8293, 0.6682], ["Ge", 0.9311, 0.6621, 0.7238]]}, "definitions": "The barrier for holes is the channel's valence edge less the insulator's, and that for electrons is the insulator's conduction edge less the channel's. By our own rule, the glass's valence edge passes over one filled level for every 20 anions, which in oxides usually puts it 0.2 to 0.7 eV under the highest, and with nitrogen can put it further. Its conduction edge passes over up to as many empty levels that are spread over fewer than ten atoms.", "run_times": ["r²SCAN and HSE06 on the channel's crystal (8 atoms): 8 s on 16 vCPUs (Intel Xeon).", "melt, quench and vibrations of the glass with PET-MAD, 6 runs (107 atoms): 2,219 to 2,381 s each on 4 vCPUs (AMD EPYC).", "r²SCAN relaxation of the glass in the DFT code, 6 runs (107 atoms): 186 to 744 s each on 16 vCPUs (AMD EPYC, Intel Xeon).", "levels of the glass in the DFT code, once with HSE06 and twice with dielectric-dependent PBE0, 6 runs (107 atoms): 331 to 685 s each on 16 vCPUs (AMD EPYC, Intel Xeon).", "melt and quench of the insulator on the channel with PET-MAD, 10 runs (279 atoms): 1,032 to 4,275 s each on 16 vCPUs (AMD EPYC, Intel Xeon).", "r²SCAN relaxation of the stack in the DFT code, 10 runs (375 atoms): 176 to 463 s each on 16 vCPUs (AMD EPYC, Intel Xeon)."]}